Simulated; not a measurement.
{"formula": "Na3Tm3TeSe8", "space_group": "R-3m", "property": "band gap", "method": {"name": "HSE06, without phonons or spin–orbit coupling, but for the values that name the coupling", "program": "our DFT code", "known_error": "In our tests on six semiconductors with 4f electrons in the core, HSE06's gap was narrower than the measured one, mostly an edge of absorption, by 0.35 eV on average and by up to 0.6."}, "notes": ["Real 4f levels can lie within the gap, and absorb light below it.", "Coordinates of k are in the reciprocal axes of the conventional cell.", "The remaining notes are on the crystal's structure and ground state.", "Tm is calculated as trivalent, with its 4f electrons held in the core, so their moment and levels are left out. Its PAW file is pslibrary's, regenerated with an added f projector that was set by agreement with VASP.", "Tm's empty 4f level may really lie below the conduction band, and narrow the gap.", "The ground state's values with spin–orbit coupling are our DFT code's without it, plus the changes that VASP finds in r²SCAN, since our DFT code can't add it with our PAW files that hold 4f electrons in the core."], "values": {"band_gap_eV": 1.98, "gap_type": "indirect", "valence_top_at": "zone-boundary point k = (0, 0.5, 1)", "conduction_bottom_at": "zone-boundary point k = (0.5, 0, 0.5)", "least_direct_gap_eV": 2.2, "least_direct_gap_at": "zone-boundary point k = (0.5, 0, 0.5)", "band_gap_with_spin_orbit_eV": 1.93, "least_direct_gap_with_spin_orbit_eV": 2.13}, "structure": {"cell": {"a": 8.077, "c": 20.594}, "sites": [["Na", "9d", 0.5, 0, 0.5], ["Tm", "9e", 0.5, 0, 0], ["Te", "3a", 0, 0, 0], ["Se", "6c", 0, 0, 0.2568], ["Se", "18h", 0.1662, 0.8338, 0.0766]], "relaxed_in": "r²SCAN+rVV10", "starting_structure": "a calculated one from the Alexandria database"}, "ground_state": {"method": "r²SCAN+rVV10", "program": "our DFT code", "energy_above_hull_meV_per_atom": 14, "band_gap_eV": 1.66, "band_gap_with_spin_orbit_eV": 1.6, "magnetic_order_without_4f_moments": "none"}, "notes_on_the_results": {"notes": ["The gap with spin–orbit coupling is HSE06's, less the 0.05 eV that the coupling takes from the gap in VASP's r²SCAN on this structure. That is only an estimate. The least direct gap with it is estimated in the same way. The coupling can't be added in our DFT code, since our PAW files with 4f electrons in the core are only scalar-relativistic."]}, "run_times": {"this_property": ["Our DFT code, HSE06 single point with band energies (15 atoms, 3×3×3 k-mesh, bands at 3 k-points): 68 s on 16 vCPUs (AMD EPYC)."]}}